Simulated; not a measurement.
{"formula": "CoRuRh2", "space_group": "Pmmm", "property": "electric field gradients and quadrupole couplings", "method": {"name": "r²SCAN", "program": "dft", "known_error": "In our tests on 74 crystals, none a known magnet or with a U, 83 quadrupole couplings lay typically 10% from the measured ones, but small ones can be far off, and in four salts with nearly degenerate d orbitals Fe's Mössbauer splittings were mostly 1.6 to 3 times too large."}, "notes": ["The gradients are for atoms at rest. Vzz is the tensor's principal value of largest size. A coupling is the size of eQVzz/h, for the isotope's tabulated quadrupole moment Q (Stone, IAEA, INDC(NDS)-0833, 2021).", "The gradients are those of the magnetic state, whose order, uneven filling of the orbitals or slight distortion can give a site a gradient or an asymmetry that the structure's symmetry forbids. Where it makes a site's atoms differ, the largest is given. An NQR line leaves out the hyperfine field of that order, which would split it.", "The remaining notes are on the crystal's structure and ground state.", "r²SCAN puts the magnetic metals Cr, Fe and Co too low in energy beside many of their compounds, so one that has been made can seem unstable, most of all where that element is among its competing phases.", "r²SCAN can give a metal moments that are too large, or that the real one lacks, and can choose the wrong order."], "caution": "Some of these results are doubtful; see the notes after them.", "structure": {"cell": {"a": 2.66, "b": 3.741, "c": 5.254}, "sites": [["Co", "1a", 0, 0, 0], ["Ru", "1c", 0, 0, 0.5], ["Rh", "2t", 0.5, 0.5, 0.2458]], "relaxed_in": "r²SCAN", "starting_structure": "a calculated one from the Alexandria database"}, "values": {"sites": {"Co": {"Vzz_1e21_V_per_m2": -2.22, "asymmetry": 0.75, "Vzz_axis": "along b", "isotope": "59Co", "quadrupole_coupling_size_MHz": 22.5, "highest_NQR_line_MHz": 4.54}, "Ru": {"Vzz_1e21_V_per_m2": 1.29, "asymmetry": 0.32, "isotope": "101Ru", "quadrupole_coupling_size_MHz": 14.3, "highest_NQR_line_MHz": 4.22}, "Rh": {"Vzz_1e21_V_per_m2": -2.07, "asymmetry": 0.54}}}, "ground_state": {"method": "r²SCAN", "program": "dft", "energy_above_hull_meV_per_atom": 92, "magnetic_order": "antiferromagnetic"}, "notes_on_the_results": {"notes": ["By Löwdin's projections, Co's d orbitals hold 7.62 electrons, and dxy + dx²−y² − (dxz + dyz)/2 − dz² is −0.04, with z along the axis of Vzz. These counts move charge from anions to cations, so they compare only between sites with like neighbours, and to about 0.03 electron. A positive imbalance makes Vzz more positive, but uneven p orbitals, which aren't counted, often outweigh it.", "At Ru and Rh, a coarser mesh of k-points may change the gradient by up to a quarter, or by 0.04 × 10²¹ V/m² where it is small."]}, "run_times": {"this_property": ["r²SCAN single point with electric field gradients, 2 runs (8 atoms, spin-polarised): 70 s (1,800 k-points) and 74 s (3,876 k-points) on 16 vCPUs.", "r²SCAN single point (8 atoms, 2,090 k-points, spin-polarised): 60 s on 16 vCPUs (AMD EPYC).", "Together these used 54 vCPU-minutes."]}}